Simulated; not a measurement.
{"formula": "SrBi(CO3)2", "space_group": "C2/c", "property": "vacancy", "of": {"defect": "Sr vacancy", "charge": 0}, "method": {"name": "r²SCAN supercell, relaxed in a fixed cell", "program": "dft", "known_error": "In 25 pure metals the vacancy's energy was 0.3 eV from the measured one on average and up to 1.1 eV off; no alloy or metallic compound was checked, and of magnetic compounds only two oxides, whose O vacancies were 0.3 and 0.9 eV too high."}, "notes": ["The values leave out spin–orbit coupling."], "caution": "Some of these results are doubtful; see the notes after them.", "structure": {"cell": {"a": 9.516, "b": 8.844, "c": 6.722, "beta": 107.8}, "sites": [["Sr", "4e", 0, 0.0764, 0.25], ["Bi", "4e", 0, 0.5336, 0.25], ["C", "8f", 0.2247, 0.1264, 0.6613], ["O", "8f", 0.1028, 0.1926, 0.6406], ["O", "8f", 0.1477, 0.3138, 0.2567], ["O", "8f", 0.221, -0.0127, 0.5952]], "relaxed_in": "r²SCAN", "starting_structure": "a calculated one from the Alexandria database"}, "values": {"formation_energy_with_its_atom_put_in_its_element_eV": null, "element_as": null, "change_of_net_moment_muB": null}, "ground_state": {"method": "r²SCAN", "program": "dft", "energy_above_hull_meV_per_atom": 87, "magnetic_order": "none"}, "notes_on_the_results": {"notes": ["Another defect let the crystal relax to a form that is 5 meV per atom lower, so the crystal may be unstable, though in a metal so small a gain may come from the sampling of k-points.", "Its energy isn't settled. It seems to shift the Fermi level of so small a supercell, which can make its energy far too high. In a supercell of 80 atoms that repeats every 9.8 Å, the calculation gave 6.50 eV for the vacancy, against fcc Sr (space group Fm-3m, ferromagnetic in r²SCAN, unlike the real metal; the moments lower that metal by about 8 meV per Sr atom). A lone vacancy's energy in this crystal may be very different, so nothing here counts as a value. A learned potential (PET-OMat) gave DFT its first guess.", "The remaining notes are on the crystal's structure and ground state.", "The ground state's bands, in r²SCAN, touch or overlap only slightly, and that functional can close a real gap."]}, "run_times": {"this_property": ["The learned potential PET-OMat, relaxations of a supercell with a vacancy (79 atoms, 1 defect position): 2.0 min on 16 vCPUs (AMD EPYC).", "r²SCAN relaxation in a fixed cell, 3 runs (18 k-points): from 49 s (80 atoms, 7 steps) to 1.7 min (79 atoms, 14 steps) on 16 vCPUs, summing to 3.8 min.", "r²SCAN single point, 3 runs: from 29 s (79 atoms, 18 k-points) to 2.9 min (79 atoms, 150 k-points) on 16 vCPUs, summing to 3.9 min.", "r²SCAN single point (20 atoms, 72 k-points): 11 s on 4 vCPUs (Intel Xeon).", "Together these used 2.6 vCPU-hours.", "Its runs, timed or not, include those on the perfect crystal, but not any shared ones behind its element's energy."]}}